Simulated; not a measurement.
{"material": "amorphous SiO₂/largely crystalline HfO₂ with an oxide layer of 75% Nd and 25% In", "family": "dipole layers between amorphous silica and largely crystalline hafnia", "design": {"dopant": "In", "codopant": "Nd", "share": 75}, "added_cations_1e14_per_cm2": {"In": 1.81, "Nd": 5.44}, "method": "Learned potentials made this structure. NEP89 quenched the two films, and PET-MAD relaxed them, and then, with every mass set to 25 u, melted the middle of the stack at 5000 K, held it at 3200 K for 4.5 ps, cooled it to 1400 K in 9 ps and then to 100 K, and relaxed it. r²SCAN in our DFT code at 500 eV (PAW, Γ point, dipole correction) then relaxed it for up to 12 steps, towards 0.12 eV/Å. Atoms tagged 0 stayed where the potentials put them, and those tagged 2 moved as one body. The undoped stacks' and crystalline oxides' values were calculated beforehand in our DFT code, with the same PAW files. A threshold shift is the vacuum step of a blank, which is the same stack with a layer of HfO₂, less this stack's. The learned potential is poor for open 4f shells, so it melted La in place of Nd, and only the DFT relaxation tells the two apart. There Nd is trivalent, with its 4f electrons held in the core, so their levels are left out of the gap.", "check_against_measurements": "This method missed its check: for six elements, differences between mean shifts were 0.32 V off, where 0.25 was allowed and predicting no change gives 0.44. That supports a large change's direction, and not its size. The other quantities are unchecked. No measured shift was compared for In. No measured shift was compared for Nd.", "limits": "There is no silicon channel, gate metal or fixed charge, and the layer was put at the interface by hand. The potentials have no explicit long-range electrostatics. PET-MAD's energies favour large dipoles more than r²SCAN's do, so it probably exaggerates differences between layers. The slab's free faces can set its gap. The melt's height is fixed by an assumed volume for each oxide, which the added thickness mostly repeats.", "note": "This is one small glass. Its step scatters from glass to glass by 0.6 to 1.2 V, depending on the layer, so only the mean of many is a prediction. A state's shares are as our DFT code divides it among the atoms, and another division would give other shares.", "caution": "Some of these results are doubtful; see the notes after them.", "zero_of_the_shifts": "The blank only adds HfO₂ to HfO₂, which should shift nothing, yet its vacuum step lies 0.26 ± 0.05 V from that of the stack with no layer, for an unknown cause. So the zero of these shifts is unsure by about that much, and those from the blank were mostly more negative than the measured ones.", "threshold_shift_of_all_cells_V": {"mean": -0.506, "standard_error": 0.07, "cells": 128, "mean_from_the_stack_with_no_layer": -0.242}, "r2SCAN": {"vacuum_step_hafnia_less_silica_eV": -1.434, "slab_gap_eV": 3.682, "highest_filled_state_shares": {"O": 0.93, "Si": 0.01, "Hf": 0.01, "Nd": 0.05, "In": 0.0}, "lowest_empty_state_shares": {"O": 0.55, "Si": 0.02, "Hf": 0.06, "Nd": 0.11, "In": 0.26}, "threshold_shift_V": -0.51, "largest_force_left_eV_per_angstrom": 0.075, "dopants": {"In": {"effective_coordination_number": 4.32, "oxygen_bond_angstrom": 2.109, "share_of_its_oxygens_on_Si": 0.0, "share_of_its_oxygens_on_Hf": 0.67}, "Nd": {"effective_coordination_number": 4.81, "oxygen_bond_angstrom": 2.372, "share_of_its_oxygens_on_Si": 0.48, "share_of_its_oxygens_on_Hf": 0.43}}, "Si_O_Si_bridges": 42, "oxygens_on_one_Si": 11, "O_O_bonds": 0}, "structure_from_the_learned_potentials": {"cell_angstrom": [10.5, 10.5, 30.0], "elements": "O O O O O Si Si O Si Si Si Si O O O O O O Si O O O Si O Si Si O Si Si O O O O O O Si O O O O Si O O O O Si Si Si O O O Si Si Si O O O O O O O Si O O O Si O O Si Si O O Hf Hf O Hf Hf O Hf O O O O O Hf O O O O Hf O O Hf Hf Hf Hf Hf O Hf O O Hf Hf O O O O O O O O Hf O O Hf O Hf O O O O O Hf O O Hf O O O O O Hf O O O O Hf O Hf O O O Hf O Nd O O O Nd O O Nd In In O O Nd O Nd O Nd O O O", "tags": "11100010101011010011110001001100010111001110101101010011110111000111000021212112221112111112212111112221211122222222222121111112212221112112122211111111111111111111", "positions_angstrom": [[7.021, 0.663, 9.587], [1.003, 7.844, 9.948], [0.224, 4.716, 13.853], [3.056, 2.138, 5.61], [9.836, 2.84, 7.903], [6.588, 8.017, 8.86], [0.317, 6.603, 17.066], [6.633, 6.939, 7.656], [2.617, 8.182, 9.68], [5.746, 5.693, 7.168], [5.71, 5.374, 12.652], [9.728, 3.36, 6.348], [9.035, 10.228, 10.912], [5.196, 0.602, 11.52], [7.892, 8.933, 8.705], [2.481, 0.807, 11.841], [4.562, 0.267, 6.777], [6.863, 2.815, 7.843], [7.678, 6.725, 11.156], [1.883, 3.372, 12.15], [6.36, 5.101, 14.059], [6.474, 7.507, 10.354], [1.737, 2.535, 6.444], [1.404, 1.349, 7.52], [3.181, 6.99, 7.023], [0.046, 6.502, 10.078], [0.522, 5.616, 8.852], [4.098, 9.515, 7.644], [8.938, 0.721, 12.238], [2.958, 7.878, 14.098], [2.936, 9.624, 8.796], [5.341, 8.984, 8.533], [10.031, 4.957, 6.474], [10.387, 1.527, 12.384], [1.696, 6.51, 6.622], [1.241, 1.83, 11.534], [3.198, 8.116, 11.225], [2.399, 5.905, 12.526], [3.284, 7.019, 8.658], [5.412, 4.876, 8.529], [3.97, 0.674, 12.605], [0.741, 1.81, 9.986], [6.884, 5.334, 11.51], [1.871, 3.975, 7.212], [4.502, 4.326, 12.328], [6.883, 3.196, 6.248], [1.076, 4.975, 12.569], [3.398, 3.584, 13.239], [3.531, 8.483, 6.521], [2.877, 4.028, 14.646], [0.426, 2.668, 5.488], [3.325, 7.258, 12.666], [5.512, 3.273, 8.643], [0.095, 1.511, 8.475], [8.937, 6.71, 10.101], [8.029, 7.529, 12.468], [0.223, 5.498, 11.333], [9.497, 5.668, 16.93], [6.562, 4.777, 6.119], [8.704, 10.434, 13.611], [7.62, 1.685, 11.888], [8.366, 10.28, 9.417], [9.449, 0.382, 8.378], [4.343, 6.039, 6.443], [8.344, 2.953, 5.64], [6.385, 1.478, 10.823], [5.675, 2.786, 10.179], [4.94, 6.857, 12.708], [0.892, 5.282, 7.314], [4.426, 1.811, 6.401], [4.299, 2.592, 7.824], [5.72, 2.302, 5.553], [7.374, 1.795, 24.082], [0.416, 2.735, 20.337], [2.121, 0.652, 24.501], [0.351, 8.107, 20.415], [3.874, 1.802, 24.082], [1.725, 5.725, 17.012], [9.199, 0.222, 19.069], [2.118, 5.905, 24.509], [0.371, 3.055, 22.503], [9.121, 8.345, 24.451], [5.65, 9.439, 20.835], [7.372, 9.366, 18.905], [3.891, 2.798, 20.318], [5.626, 0.651, 24.505], [5.637, 4.2, 20.774], [3.844, 4.229, 18.833], [2.18, 1.646, 20.479], [7.321, 2.859, 20.325], [9.128, 1.703, 20.507], [0.369, 5.58, 22.695], [3.869, 7.055, 24.079], [2.137, 0.121, 18.96], [9.122, 9.713, 22.973], [5.515, 5.587, 18.954], [7.396, 8.037, 20.44], [5.593, 6.923, 20.464], [9.066, 5.444, 19.176], [9.15, 6.884, 20.65], [9.119, 5.903, 24.512], [0.371, 1.798, 24.082], [5.623, 9.716, 22.976], [5.594, 1.666, 20.545], [5.621, 5.907, 24.509], [2.118, 9.435, 20.777], [7.522, 8.0, 15.35], [2.144, 4.157, 20.827], [7.374, 0.33, 22.684], [5.621, 3.094, 24.456], [9.122, 3.09, 24.465], [2.12, 9.719, 22.973], [2.118, 8.346, 24.445], [0.37, 8.306, 22.492], [7.372, 7.052, 24.081], [0.37, 0.333, 22.687], [9.121, 4.462, 22.99], [7.381, 3.053, 22.503], [5.618, 8.348, 24.451], [5.775, 10.251, 16.955], [3.872, 8.307, 22.493], [2.025, 6.877, 20.628], [2.126, 5.412, 19.186], [8.853, 2.926, 15.956], [0.426, 1.403, 18.694], [5.58, 0.173, 19.104], [3.66, 6.744, 18.768], [7.376, 8.302, 22.495], [3.87, 5.58, 22.696], [0.351, 9.418, 18.888], [3.875, 0.333, 22.689], [5.621, 4.468, 22.987], [2.123, 3.093, 24.457], [7.337, 1.435, 18.749], [9.028, 4.199, 20.799], [7.318, 4.258, 18.737], [0.37, 7.054, 24.079], [7.498, 6.772, 18.756], [3.814, 8.04, 20.409], [9.12, 0.646, 24.503], [9.109, 9.446, 20.813], [7.373, 5.579, 22.695], [2.118, 4.466, 22.986], [3.873, 3.055, 22.5], [0.199, 10.214, 15.565], [0.614, 7.908, 16.217], [4.334, 10.177, 13.796], [0.29, 6.79, 18.732], [7.287, 4.714, 15.955], [8.972, 0.079, 17.0], [0.359, 4.201, 18.918], [0.615, 3.605, 15.828], [7.464, 1.467, 16.579], [6.827, 8.265, 17.171], [5.867, 2.645, 16.101], [3.896, 1.399, 18.587], [3.916, 1.313, 15.919], [4.007, 2.097, 13.402], [6.726, 8.901, 13.587], [3.938, 9.349, 18.921], [3.179, 7.795, 16.4], [1.495, 1.546, 15.441], [5.569, 6.453, 17.067], [2.38, 10.0, 16.94]]}, "structure_after_r2SCAN": {"cell_angstrom": [10.5, 10.5, 30.0], "elements": "O O O O O Si Si O Si Si Si Si O O O O O O Si O O O Si O Si Si O Si Si O O O O O O Si O O O O Si O O O O Si Si Si O O O Si Si Si O O O O O O O Si O O O Si O O Si Si O O Hf Hf O Hf Hf O Hf O O O O O Hf O O O O Hf O O Hf Hf Hf Hf Hf O Hf O O Hf Hf O O O O O O O O Hf O O Hf O Hf O O O O O Hf O O Hf O O O O O Hf O O O O Hf O Hf O O O Hf O Nd O O O Nd O O Nd In In O O Nd O Nd O Nd O O O", "tags": "11100010101011010011110001001100010111001110101101010011110111000111000021212112221112111112212111112221211122222222222121111112212221112112122211111111111111111111", "positions_angstrom": [[7.02, 0.683, 9.531], [0.981, 7.862, 9.914], [0.199, 4.722, 13.801], [3.056, 2.138, 5.61], [9.836, 2.84, 7.903], [6.588, 8.017, 8.86], [0.091, 6.516, 16.679], [6.633, 6.939, 7.656], [2.594, 8.187, 9.647], [5.746, 5.693, 7.168], [5.656, 5.276, 12.44], [9.728, 3.36, 6.348], [8.983, 10.218, 10.905], [5.172, 0.538, 11.392], [7.892, 8.933, 8.705], [2.427, 0.77, 11.764], [4.562, 0.267, 6.777], [6.863, 2.815, 7.843], [7.682, 6.676, 11.082], [1.819, 3.351, 12.079], [6.268, 4.876, 13.819], [6.473, 7.546, 10.365], [1.737, 2.535, 6.444], [1.404, 1.349, 7.52], [3.181, 6.99, 7.023], [0.018, 6.521, 10.047], [0.522, 5.616, 8.852], [4.098, 9.515, 7.644], [8.873, 0.728, 12.207], [2.987, 7.854, 13.962], [2.936, 9.624, 8.796], [5.341, 8.984, 8.533], [10.031, 4.957, 6.474], [10.336, 1.491, 12.367], [1.696, 6.51, 6.622], [1.192, 1.816, 11.518], [3.198, 8.123, 11.169], [2.378, 5.882, 12.42], [3.284, 7.019, 8.658], [5.412, 4.876, 8.529], [3.942, 0.641, 12.467], [0.695, 1.82, 9.978], [6.855, 5.281, 11.322], [1.871, 3.975, 7.212], [4.393, 4.296, 12.092], [6.883, 3.196, 6.248], [1.042, 4.978, 12.515], [3.373, 3.56, 13.11], [3.531, 8.483, 6.521], [2.864, 3.949, 14.534], [0.426, 2.668, 5.488], [3.334, 7.206, 12.553], [5.512, 3.273, 8.643], [0.095, 1.511, 8.475], [8.909, 6.7, 9.994], [8.07, 7.434, 12.404], [0.158, 5.537, 11.318], [9.258, 5.597, 16.566], [6.562, 4.777, 6.119], [8.573, 10.426, 13.562], [7.575, 1.702, 11.85], [8.354, 10.285, 9.395], [9.449, 0.382, 8.378], [4.343, 6.039, 6.443], [8.344, 2.953, 5.64], [6.362, 1.467, 10.77], [5.654, 2.785, 10.17], [4.939, 6.786, 12.558], [0.892, 5.282, 7.314], [4.426, 1.811, 6.401], [4.299, 2.592, 7.824], [5.72, 2.302, 5.553], [7.129, 1.7, 23.694], [0.177, 2.654, 19.948], [1.876, 0.556, 24.113], [0.113, 8.022, 20.029], [3.628, 1.706, 23.693], [1.496, 5.633, 16.658], [8.965, 0.136, 18.714], [1.873, 5.81, 24.121], [0.125, 2.96, 22.115], [8.876, 8.249, 24.062], [5.411, 9.356, 20.453], [7.132, 9.27, 18.535], [3.657, 2.708, 19.929], [5.38, 0.556, 24.116], [5.399, 4.114, 20.387], [3.596, 4.147, 18.469], [1.948, 1.564, 20.106], [7.093, 2.765, 19.927], [8.895, 1.618, 20.144], [0.123, 5.485, 22.306], [3.624, 6.96, 23.691], [1.907, 0.046, 18.602], [8.876, 9.617, 22.584], [5.267, 5.494, 18.602], [7.159, 7.946, 20.064], [5.353, 6.843, 20.096], [8.837, 5.371, 18.801], [8.926, 6.797, 20.273], [8.874, 5.808, 24.124], [0.125, 1.702, 23.694], [5.377, 9.621, 22.588], [5.361, 1.586, 20.147], [5.376, 5.812, 24.12], [1.885, 9.352, 20.397], [7.359, 7.892, 15.076], [1.885, 4.069, 20.446], [7.128, 0.234, 22.296], [5.375, 2.998, 24.068], [8.877, 2.994, 24.076], [1.875, 9.623, 22.585], [1.872, 8.251, 24.057], [0.125, 8.211, 22.104], [7.126, 6.957, 23.693], [0.125, 0.238, 22.298], [8.875, 4.367, 22.601], [7.135, 2.957, 22.115], [5.372, 8.252, 24.063], [5.517, 10.141, 16.613], [3.626, 8.212, 22.105], [1.775, 6.792, 20.262], [1.883, 5.331, 18.826], [8.722, 2.837, 15.697], [0.195, 1.324, 18.32], [5.356, 0.085, 18.718], [3.421, 6.653, 18.42], [7.13, 8.206, 22.106], [3.625, 5.484, 22.308], [0.13, 9.34, 18.509], [3.629, 0.238, 22.3], [5.376, 4.372, 22.598], [1.878, 2.997, 24.068], [7.132, 1.335, 18.374], [8.807, 4.111, 20.404], [7.087, 4.17, 18.35], [0.124, 6.959, 23.69], [7.255, 6.674, 18.406], [3.576, 7.958, 20.039], [8.874, 0.551, 24.114], [8.868, 9.356, 20.429], [7.128, 5.484, 22.307], [1.873, 4.37, 22.597], [3.628, 2.96, 22.111], [0.078, 10.136, 15.35], [0.44, 7.833, 15.866], [4.314, 10.164, 13.668], [0.056, 6.714, 18.347], [7.109, 4.529, 15.743], [8.776, -0.057, 16.66], [0.133, 4.099, 18.498], [0.449, 3.491, 15.67], [7.325, 1.324, 16.164], [6.539, 8.15, 16.825], [5.734, 2.52, 15.82], [3.659, 1.322, 18.201], [3.753, 1.22, 15.646], [4.002, 2.075, 13.23], [6.658, 8.843, 13.339], [3.706, 9.254, 18.544], [2.949, 7.72, 16.2], [1.363, 1.504, 15.207], [5.332, 6.336, 16.72], [2.162, 9.906, 16.604]]}, "notes_on_the_results": {"known_limit": "Where our DFT code holds a lanthanide's 4f shell in the core, it uses pslibrary's PAW files with an added f projector. That projector was set by agreement with VASP, so a repeat in VASP isn't wholly independent. "}, "run_times": ["melt and quench of 2 cells with the learned potential PET-MAD, 64 runs (164 atoms): 2,383 to 6,488 s each on 4 vCPUs (AMD EPYC, Intel Xeon).", "r²SCAN relaxation in our DFT code, 128 runs (164 atoms): 178 to 1,226 s each on 16 vCPUs (AMD EPYC, Intel Xeon).", "HSE06 single point in our DFT code, 4 runs (164 atoms): 500 to 1,017 s each on 16 vCPUs (AMD EPYC, Intel Xeon)."]}